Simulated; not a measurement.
{"formula": "Ca2CeTaN4", "space_group": "P2/m", "property": "orbital make-up of the electronic states", "method": {"name": "r²SCAN, with Löwdin's projections of the states", "program": "our DFT code", "known_error": "In our tests on 61 crystals, our DFT code and VASP agreed within 0.05 eV on a centre and 1 point on a share nine times in ten, but another choice of orbitals often changes a share by 10 to 60% of itself, and typically moves a centre by 0.1 eV, or by 0.3 for an early metal's d and 0.7 for a metal's p."}, "notes": ["Our DFT code projects the states on free atoms' orbitals, made orthogonal by Löwdin's method, and our own script averages over energy, so counts and shares are approximate.", "A shell's centre is the mean energy of the middle 80% of its filled states, over all its element's atoms, and its marks are the means around their 10% and 90% points. Its count includes its share of the bonds, so a formally empty shell has one too.", "What a shell has below the lowest energy that is counted, as in the 2s bands of N, O and F, is left out, so its count can be short.", "Energies are from the Fermi level, and states are counted down to −12 eV. A shell may have gaps between its marks, so its centre is a mean and needn't be a level. Weight in a distant band can pull a mark far out, and the centre too.", "Densities of states are of both spins, and are converged to about 5%, except beside narrow peaks and in dips. Those at the Fermi level are averaged over about 0.1 eV, so beside a steep edge they take in its tail.", "The rest of the states lies in shells that aren't named, such as most elements' outer s, or in no orbital, as between the atoms. Most metals' empty p shells aren't projected on, so their neighbours' counts and shares take in part of that weight.", "The empty d shell of Ca is projected on for the shares, and not for the counts.", "The d shells of Ca and Ce are wide enough to take in part of the neighbours' states, so their weight in the filled states and at the Fermi level can be too high.", "These states are calculated without spin–orbit coupling, which would split Ce 4f and Ta 5d.", "The remaining notes are on the crystal's structure and ground state.", "r²SCAN leaves the 4f electron of trivalent Ce at the Fermi level, which can make an insulator a metal. A partly filled 4f shell has several states in r²SCAN, and a calculation can end in one that is up to 0.1 eV per atom above the lowest."], "caution": "The crystal's structure or ground state is in some doubt; see the notes after the results.", "values": {"filled_shells": {"Ce 5d": {"electrons_per_atom": 1.7, "centre_eV": -4.05, "lower_mark_eV": -5.6, "upper_mark_eV": -1.9}, "Ce 4f": {"electrons_per_atom": 1.0, "centre_eV": -1.75, "lower_mark_eV": -3.9, "upper_mark_eV": -0.1}, "Ta 5d": {"electrons_per_atom": 2.8, "centre_eV": -4.39, "lower_mark_eV": -5.5, "upper_mark_eV": -1.9}, "N 2p": {"electrons_per_atom": 4.3, "centre_eV": -3.7, "lower_mark_eV": -5.3, "upper_mark_eV": -2.3}}, "states_at_the_fermi_level_per_eV_per_atom": 0.36, "mean_states_per_eV_per_atom_in_ranges_from_the_fermi_level": {"−1.5 to 0 eV": 0.083, "−0.3 to 0 eV": 0.29, "0 to 0.3 eV": 0.39, "0 to 1.5 eV": 1.2}, "shares_at_the_fermi_level_percent": {"Ce 4f": 55, "Ca 3d": 15, "Ta 5d": 13, "N 2p": 8, "Ce 5d": 7, "the rest": 2}, "states_at_the_fermi_level_per_eV_per_atom_of_its_element": {"Ca 3d": 0.21, "Ce 5d": 0.21, "Ce 4f": 1.6, "Ta 5d": 0.37, "N 2p": 0.059}}, "structure": {"cell": {"a": 5.904, "b": 3.34, "c": 5.903, "beta": 109.01}, "sites": [["Ca", "1a", 0, 0, 0], ["Ca", "1e", 0.5, 0.5, 0], ["Ce", "1f", 0, 0.5, 0.5], ["Ta", "1g", 0.5, 0, 0.5], ["N", "2m", 0.2741, 0, 0.7152], ["N", "2n", 0.2817, 0.5, 0.2868]], "relaxed_in": "r²SCAN", "starting_structure": "a calculated one from the Alexandria database"}, "ground_state": {"method": "r²SCAN", "program": "our DFT code", "energy_above_hull_meV_per_atom": 80, "magnetic_order": "antiferromagnetic", "kind_of_order_is_decided_in_this_method": false}, "notes_on_the_results": {"notes": ["Within 1.5 eV of the Fermi level the density of states, per eV and atom and averaged over about 0.1 eV, is highest (2.44) at +1.00 eV. It stays above half of that from +0.68 to +1.43 eV. Unaveraged, it is under 0.002, as in a gap or a very light band, from about −1.57 to −0.97 eV.", "The remaining notes are on the crystal's structure and ground state.", "The magnetic order is undecided, since the lowest states are too close to rank with confidence. DFT often gives a metal weak moments that the real one lacks, so this one's may not be real."]}, "run_times": {"this_property": ["Our DFT code, r²SCAN single point with density of states, 2 runs (16 atoms, 220 k-points, 1,400-point k-mesh for the density of states, spin-polarised): 83 to 84 s each on 16 vCPUs (Intel Xeon).", "Of these, the runs added for the analysis of the shells (methods run: r²SCAN) used 22 vCPU-minutes.", "Of these, the runs added for the analysis of the Fermi level (methods run: r²SCAN) used 22 vCPU-minutes.", "A calculation may also rest on runs that weren't added for it."]}}